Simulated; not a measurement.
{"formula": "Rb3Sb", "space_group": "P6_3/mmc", "property": "Seebeck coefficient against doping and temperature", "of": {"carriers": "electrons"}, "method": {"name": "Boltzmann equation at a constant relaxation time, on r²SCAN's bands with spin–orbit coupling and without rVV10", "program": "The DFT code and BoltzTraP2 26.3.1", "known_error": "In our tests on 18 doped crystals with gaps under 1 eV in r²SCAN, it missed 76 measured coefficients by 24 μV/K in the median, and nine in ten by under 100. Our checks add no k-points between the lines that a note describes, so a value can occasionally be off by several times what they show, above all where many bands cross near an edge, as in a supercell."}, "notes": ["The undoped values hang on the gap, and the coefficient above all on the assumption that electrons and holes have the same relaxation time. At 300 K they hold only for a perfect crystal, since a real one's defects can outnumber so few carriers.", "Each mass is that of one parabolic band with as many electrons and the same conductivity or Seebeck coefficient. Those are of the electrons alone, and count the undoped crystal's own among them.", "The values without an axis are for grains of all orientations side by side.", "While one sign of carrier conducts, the coefficient depends on how the relaxation time changes with energy, and not on its length. The second set of values has scattering in proportion to the density of states, which in doped crystals missed measurements by more, nearly always falling short, and sometimes had the wrong sign.", "The highest power factor is sought among the dopings of 10¹⁷ to 10²¹ per cm³ that give the coefficient the carriers' own sign, and leave the Fermi level within 0.5 eV of the gap.", "Doping only moves the Fermi level in the static crystal's bands, which is crude at 10²¹ per cm³. Phonon drag and polarons are left out, and whether the crystal can be so doped or so heated isn't calculated."], "caution": "Some of these results are doubtful; see the notes after them.", "values": {"net_doping_per_cm3": [1e+18, 1e+19, 1e+20, 1e+21], "seebeck_coefficient_microvolt_per_K": {"300 K": [-265, -103, -30, null], "600 K": [-289, -176, -60, null], "900 K": [-211, -192, -88, null]}, "seebeck_coefficient_with_scattering_by_density_of_states_microvolt_per_K": {"300 K": [-214, -62, -8, null], "600 K": [-246, -120, -19, null], "900 K": [-167, -136, -33, null]}, "seebeck_coefficient_by_axis_microvolt_per_K": {"a": {"300 K": [-266, -104, -31, null], "600 K": [-290, -177, -61, null], "900 K": [-212, -192, -89, null]}, "c": {"300 K": [-264, -102, -29, null], "600 K": [-288, -174, -59, null], "900 K": [-211, -190, -87, null]}}, "conductivity_over_relaxation_time_1e18_per_ohm_m_s": {"300 K": [0.16, 1.4, 10, null], "600 K": [0.27, 1.3, 9.8, null], "900 K": [1.2, 1.8, 9.5, null]}, "conductivity_over_relaxation_time_by_axis_1e18_per_ohm_m_s": {"a": {"300 K": [0.14, 1.3, 9.2, null], "600 K": [0.24, 1.2, 9.0, null], "900 K": [1.1, 1.6, 8.7, null]}, "c": {"300 K": [0.19, 1.7, 12, null], "600 K": [0.32, 1.6, 11, null], "900 K": [1.4, 2.1, 11, null]}}, "undoped_seebeck_coefficient_microvolt_per_K": {"300 K": -619, "600 K": -301, "900 K": -213}, "undoped_seebeck_coefficient_with_scattering_by_density_of_states_microvolt_per_K": {"300 K": -644, "600 K": -275, "900 K": -170}, "undoped_seebeck_coefficient_by_axis_microvolt_per_K": {"a": {"300 K": -620, "600 K": -301, "900 K": -213}, "c": {"300 K": -618, "600 K": -302, "900 K": -212}}, "undoped_conductivity_over_relaxation_time_1e18_per_ohm_m_s": {"300 K": 0.001, "600 K": 0.19, "900 K": 1.2}, "undoped_conductivity_over_relaxation_time_by_axis_1e18_per_ohm_m_s": {"a": {"300 K": 0.00092, "600 K": 0.17, "900 K": 1.1}, "c": {"300 K": 0.0013, "600 K": 0.23, "900 K": 1.4}}, "undoped_carriers_of_each_sign_per_cm3": {"300 K": 6200000000000000.0, "600 K": 1.3e+18, "900 K": 9.3e+18}, "fermi_level_above_the_conduction_band_bottom_eV": {"300 K": [-0.01, 0.09, 0.36, null], "600 K": [-0.05, 0.06, 0.35, null], "900 K": [0.01, 0.06, 0.33, null]}, "conductivity_mass_in_electron_masses": {"300 K": [0.18, 0.2, 0.28, null], "600 K": [0.2, 0.21, 0.29, null], "900 K": [0.23, 0.24, 0.3, null]}, "seebeck_mass_in_electron_masses": {"300 K": [0.17, 0.17, 0.22, null], "600 K": [0.18, 0.18, 0.22, null], "900 K": [0.19, 0.19, 0.22, null]}, "highest_power_factor_over_relaxation_time_1e10_W_per_m_K2_s": {"300 K": 1.6, "600 K": 4.4, "900 K": 7.8}, "doping_at_that_power_factor_per_cm3": {"300 K": 6e+18, "600 K": 2e+19, "900 K": 4e+19}, "seebeck_coefficient_at_that_power_factor_microvolt_per_K": {"300 K": -134, "600 K": -132, "900 K": -127}, "gap_of_these_bands_eV": 0.45}, "structure": {"cell": {"a": 6.306, "c": 11.124}, "sites": [["Rb", "2b", 0, 0, 0.25], ["Rb", "4f", "1/3", "2/3", 0.5837], ["Sb", "2c", "1/3", "2/3", 0.25]], "relaxed_in": "r²SCAN+rVV10", "starting_structure": "a calculated one from the Materials Project"}, "ground_state": {"method": "r²SCAN+rVV10", "program": "dft", "energy_above_hull_meV_per_atom": 0, "magnetic_order": "none"}, "notes_on_the_results": {"notes": ["The undoped crystal's own electrons and holes change the coefficient by 10 μV/K or more up to 10¹⁸ per cm³ at 600 K and up to 10¹⁹ at 900 K, and the second set's often at heavier doping and lower temperature too. Those values hang on the gap, and on giving electrons and holes the same relaxation time. r²SCAN usually makes a gap too narrow. HSE06 gives these bands a gap of 0.59 eV.", "The bands have a gap of 0.45 eV, against a gap of 0.48 eV without spin–orbit coupling.", "Within 0.3 eV of their bottom, the conduction bands have minima at Γ (one valley).", "The sums count the calculated bands' states within 1.2 eV of the band edges, with BoltzTraP2's limit on the Fermi function's argument (fd._FD_XMAX) set to 60. For the second set, our script finds the mean squared velocity at each energy in bins of 0.005 meV, on up to eight randomly shifted k-meshes.", "BoltzTraP2 interpolated the bands from 135 k-points that symmetry leaves distinct, and misses further points near the edges by about 1 meV. The crystal's lattice planes lie up to 11.1 Å apart, so each k-point near a band edge was put on a line of 16 across the zone, at right angles to those planes. As a check, the sums were repeated with lines of half as many, and with a Fourier series that is smoother from one line to the next, each time with other random shifts. That changes the given tables of Seebeck coefficients and conductivities by 3% or less, with a coefficient's size taken as at least 86 μV/K and at most 500.", "A null Seebeck coefficient at one doping is where the Fermi level would lie over 0.5 eV beyond the gap, which wasn't calculated.", "The remaining notes are on the crystal's structure and ground state.", "In r²SCAN+rVV10, a gap as narrow as this crystal's is often half the real one, or less."]}, "run_times": {"this_property": ["r²SCAN single point, 2 runs (8 atoms): 7 s (32 k-points) and 16 s (144 k-points) on 4 vCPUs (AMD EPYC).", "r²SCAN single point with band energies, 2 runs (8 atoms, 75 k-points): 15 s (bands at 39 k-points) and 23 s (bands at 56 k-points) on 4 vCPUs (AMD EPYC).", "r²SCAN+SOC single point with band energies, 3 runs (8 atoms, 75 k-points): from 8 s (bands at 10 k-points) to 18 s (bands at 54 k-points) on 16 vCPUs (AMD EPYC), summing to 36 s.", "r²SCAN+SOC single point with band energies (8 atoms, 75 k-points, bands at 96 k-points): 73 s on 4 vCPUs (Intel Xeon).", "BoltzTraP2, band interpolation and Boltzmann transport, 3 runs (8 atoms, 8 bands): from 6 s to 9 s (both of those: 135 irreducible k-points) on 4 vCPUs (AMD EPYC), summing to 22 s.", "BoltzTraP2, band interpolation and search for valleys (8 atoms, 8 bands, 45 irreducible k-points): 3 s on 4 vCPUs (AMD EPYC).", "Together these used 20 vCPU-minutes."]}}